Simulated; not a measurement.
{"series": "an adatom's exchange into the top layer, as the crystal changes (dopant: Sn; face: (001)-2×1; cover: none; strain: that of growth on Si)", "what_changes": "the crystal", "about": "These values are gathered from the members' own records, and the series may have further members that aren't given here. A pair of members is compared in the methods that have both. The methods disagree on it if two put it in opposite orders, each by more than any stated margin, and it's otherwise too close to tell if one is within that margin. Signs are counted likewise. A percentage is null where the mean size is within the margin. Agreement between methods doesn't show that they're right.", "quantities": [{"quantity": "the barrier from the lowest earlier minimum on the surface to the saddle, in eV", "methods_and_checks": ["Plane-wave PAW DFT on slabs in the DFT code, with no zero-point terms. A learned potential proposed the structures, r²SCAN+rVV10 converged them, and any other method is a single point on those. This sort of step hasn't been checked against measurements. Where 17 of our saddles' energies from the gas were set against experiments, mostly for small molecules on silicon and metals, r²SCAN+rVV10 was off by 0.38 eV on average (70% of their mean size), and too low in 16. On the same structures the error was 0.30 eV (55%) in rev-vdW-DF2, 0.28 eV (51%) in RPBE. RPBE has no dispersion term, so can put a state that dispersion binds, as it does a large adsorbed molecule, far too high. The methods' agreement is therefore also counted without it."], "members": [{"member": "Si", "note": "Its own record lists a doubt. In one of its states a bare dimer is flat, and the methods disagree on what that costs. ", "r²SCAN+rVV10": 1.2, "HSE06-D3(BJ)": 1.36, "rev-vdW-DF2": 1.21, "RPBE": 1.21}, {"member": "Si₀.₅Ge₀.₅", "note": "Its own record lists a doubt. ", "r²SCAN+rVV10": 1.63, "HSE06-D3(BJ)": 1.85, "rev-vdW-DF2": 1.51, "RPBE": 1.53}, {"member": "Si₀.₇₅Ge₀.₂₅", "note": "Its own record lists a doubt. ", "r²SCAN+rVV10": 1.51, "HSE06-D3(BJ)": 1.54, "rev-vdW-DF2": 1.36, "RPBE": 1.45}], "agreement": {"margin": 0.03, "all methods but RPBE": {"on_each_member's_sign": {"agree": 3, "disagree": 0}, "on_each_pair's_order": {"agree": 3, "disagree": 0}}, "all methods": {"on_each_member's_sign": {"agree": 3, "disagree": 0}, "on_each_pair's_order": {"agree": 3, "disagree": 0}}, "HSE06-D3(BJ) against r²SCAN+rVV10": {"on_each_member's_sign": {"agree": 3, "disagree": 0}, "on_each_pair's_order": {"agree": 3, "disagree": 0}, "mean_difference": 0.137, "mean_absolute_difference_as_percent_of_the_mean_size": 9.4, "mean_absolute_difference_in_changes_between_members_as_percent_of_their_mean_size": 44.2}, "rev-vdW-DF2 against r²SCAN+rVV10": {"on_each_member's_sign": {"agree": 3, "disagree": 0}, "on_each_pair's_order": {"agree": 3, "disagree": 0}, "mean_difference": -0.0867, "mean_absolute_difference_as_percent_of_the_mean_size": 6.5, "mean_absolute_difference_in_changes_between_members_as_percent_of_their_mean_size": 37.2}, "RPBE against r²SCAN+rVV10": {"on_each_member's_sign": {"agree": 3, "disagree": 0}, "on_each_pair's_order": {"agree": 3, "disagree": 0}, "mean_difference": -0.05, "mean_absolute_difference_as_percent_of_the_mean_size": 3.9, "mean_absolute_difference_in_changes_between_members_as_percent_of_their_mean_size": 25.6}}}, {"quantity": "the largest rise on the whole way from the reactants to the products, any desorption included, in eV", "methods_and_checks": ["Plane-wave PAW DFT on slabs in the DFT code, with no zero-point terms. A learned potential proposed the structures, r²SCAN+rVV10 converged them, and any other method is a single point on those. This sort of step hasn't been checked against measurements. Where 17 of our saddles' energies from the gas were set against experiments, mostly for small molecules on silicon and metals, r²SCAN+rVV10 was off by 0.38 eV on average (70% of their mean size), and too low in 16. On the same structures the error was 0.30 eV (55%) in rev-vdW-DF2, 0.28 eV (51%) in RPBE. RPBE has no dispersion term, so can put a state that dispersion binds, as it does a large adsorbed molecule, far too high. The methods' agreement is therefore also counted without it."], "members": [{"member": "Si", "note": "Its own record lists a doubt. In one of its states a bare dimer is flat, and the methods disagree on what that costs. ", "r²SCAN+rVV10": 1.24, "HSE06-D3(BJ)": 1.37, "rev-vdW-DF2": 1.21, "RPBE": 1.21}, {"member": "Si₀.₅Ge₀.₅", "note": "Its own record lists a doubt. ", "r²SCAN+rVV10": 1.63, "HSE06-D3(BJ)": 1.85, "rev-vdW-DF2": 1.51, "RPBE": 1.53}, {"member": "Si₀.₇₅Ge₀.₂₅", "note": "Its own record lists a doubt. ", "r²SCAN+rVV10": 1.51, "HSE06-D3(BJ)": 1.54, "rev-vdW-DF2": 1.36, "RPBE": 1.45}], "agreement": {"margin": 0.03, "all methods but RPBE": {"on_each_member's_sign": {"agree": 3, "disagree": 0}, "on_each_pair's_order": {"agree": 3, "disagree": 0}}, "all methods": {"on_each_member's_sign": {"agree": 3, "disagree": 0}, "on_each_pair's_order": {"agree": 3, "disagree": 0}}, "HSE06-D3(BJ) against r²SCAN+rVV10": {"on_each_member's_sign": {"agree": 3, "disagree": 0}, "on_each_pair's_order": {"agree": 3, "disagree": 0}, "mean_difference": 0.127, "mean_absolute_difference_as_percent_of_the_mean_size": 8.7, "mean_absolute_difference_in_changes_between_members_as_percent_of_their_mean_size": 48.7}, "rev-vdW-DF2 against r²SCAN+rVV10": {"on_each_member's_sign": {"agree": 3, "disagree": 0}, "on_each_pair's_order": {"agree": 3, "disagree": 0}, "mean_difference": -0.1, "mean_absolute_difference_as_percent_of_the_mean_size": 6.8, "mean_absolute_difference_in_changes_between_members_as_percent_of_their_mean_size": 30.8}, "RPBE against r²SCAN+rVV10": {"on_each_member's_sign": {"agree": 3, "disagree": 0}, "on_each_pair's_order": {"agree": 3, "disagree": 0}, "mean_difference": -0.0633, "mean_absolute_difference_as_percent_of_the_mean_size": 4.3, "mean_absolute_difference_in_changes_between_members_as_percent_of_their_mean_size": 17.9}}}, {"quantity": "the reaction energy, in eV"}]}